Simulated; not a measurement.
{"formula": "BaScAsH2", "space_group": "Cmcm", "property": "band gap", "method": {"name": "HSE06, without phonons or spin–orbit coupling, but for the values that name the coupling", "program": "dft", "known_error": "In our tests on 27 semiconductors to which it gave under 1 eV, HSE06 missed the measured gap by 0.2 eV on average."}, "notes": ["The change that spin–orbit coupling makes to the gap is from HSE06 made self-consistent with it.", "Coordinates of k are in the reciprocal axes of the conventional cell."], "structure": {"cell": {"a": 3.973, "b": 12.603, "c": 7.516}, "sites": [["Ba", "4c", 0, 0.269, 0.25], ["Sc", "4a", 0, 0, 0], ["As", "4c", 0, 0.5407, 0.25], ["H", "8f", 0, 0.1578, 0.5542]], "relaxed_in": "r²SCAN", "starting_structure": "a calculated one from the Alexandria database"}, "values": {"band_gap_eV": 0.47, "gap_type": "direct", "valence_top_at": "zone-boundary point k = (0, 1, 0)", "conduction_bottom_at": "zone-boundary point k = (0, 1, 0)", "least_direct_gap_eV": 0.47, "band_gap_with_spin_orbit_eV": 0.44, "least_direct_gap_with_spin_orbit_eV": 0.44}, "ground_state": {"method": "r²SCAN", "program": "dft", "energy_above_hull_meV_per_atom": 0, "band_gap_eV": 0.15, "magnetic_order": "none"}, "run_times": {"this_property": ["HSE06 single point with band energies, 6 runs (10 atoms): from 10 s (48 k-points, bands at 1 k-point) to 23 s (96 k-points, bands at 4 k-points) on 16 vCPUs, summing to 87 s.", "r²SCAN+SOC single point with band energies (10 atoms, 80 k-points, with a search for the band edges over many further k-points): 11 s on 16 vCPUs (AMD EPYC).", "HSE06+SOC single point (10 atoms, 48 k-points): 63 s on 16 vCPUs (AMD EPYC).", "HSE06+SOC single point with band energies, 3 runs (10 atoms, 48 k-points): from 76 s (bands at 4 k-points) to 1.8 min (bands at 7 k-points) on 16 vCPUs, summing to 4.7 min.", "Together these used 2.0 vCPU-hours."]}}